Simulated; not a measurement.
{"formula": "MnAl2I8", "space_group": "C2/m", "property": "magnetic ordering temperature, exchange couplings and magnons", "method": {"name": "r²SCAN+U+rVV10 (U = 1.7 eV on Mn) fit to collinear orders' energies, with a classical Monte Carlo", "program": "The DFT code and UppASD 6.0.2", "known_error": "On oxides and fluorides with a U it was mostly too low, and came within a quarter of the measured ordering temperature for 7 of 9 in our first test but only 1 of 11 in a second, where it gave 0.1 to 2 times the measured one, and it was far too high for a ferromagnetic iodide."}, "notes": ["The couplings are from the energies of collinear orders, with the relaxed crystal held. 10 runs were made, in cells of up to 22 atoms. The k-meshes have 12 to 16 points.", "The magnons are from linear spin-wave theory without anisotropy.", "The Curie–Weiss temperature is much rougher than an ordering temperature, and can have the wrong sign where couplings compete.", "A coupling's neighbours are the number of such pairs that an atom of its first site has, on average.", "With the same couplings, quantum spins S would have mean-field and Curie–Weiss temperatures (S + 1)/S times as large as these classical ones.", "With a U the couplings and magnons may still be too strong. Classical spins order too low, which can hide that in the temperature.", "The values leave out spin–orbit coupling.", "The remaining notes are on the crystal's structure and ground state.", "In our tests on five chlorides and bromides, the gap in r²SCAN with a U was up to 1.5 eV too narrow.", "With spin–orbit coupling a gap in r²SCAN+U+rVV10 is usually too narrow, so it needn't be nearer the real one than the gap without.", "r²SCAN+U+rVV10 can choose the wrong magnetic order, or give one to a crystal that really has none."], "caution": "The crystal's structure or ground state is in some doubt; see the notes after the results.", "structure": {"cell": {"a": 14.511, "b": 8.704, "c": 6.842, "beta": 91.95}, "sites": [["Mn", "2a", 0, 0, 0], ["Al", "4i", 0.1741, 0, 0.6213], ["I", "4i", 0.1736, 0, 0.2477], ["I", "4i", 0.3393, 0, 0.7378], ["I", "8j", 0.084, 0.2301, 0.757]], "relaxed_in": "r²SCAN+U+rVV10 (U = 1.7 eV on Mn)", "starting_structure": "a calculated one from the Open Quantum Materials Database"}, "values": {"neel_temperature_K": 1.2, "mean_field_temperature_K": 1.8, "curie_weiss_temperature_K": -2.1, "model_keeps_the_order": true, "magnon_bandwidth_meV": 0.2, "fastest_magnon_speed_km_per_s": 0.17, "slowest_magnon_speed_km_per_s": 0.07, "mean_spins_with_what_they_induce_μB": {"Mn": 5.0}, "chief_couplings": [{"pair": "Mn–Mn", "distance_Å": 6.84, "neighbours": 2, "spins": "opposed", "J_meV": -0.12}, {"pair": "Mn–Mn", "distance_Å": 8.46, "neighbours": 4, "spins": "opposed", "J_meV": -0.07}, {"pair": "Mn–Mn", "distance_Å": 8.7, "neighbours": 2, "spins": "parallel", "J_meV": -0.02}]}, "ground_state": {"method": "r²SCAN+U+rVV10", "program": "dft", "energy_above_hull_meV_per_atom": 0, "magnetic_order": "antiferromagnetic"}, "notes_on_the_results": {"notes": ["They are fitted to E = −Σ J e·e over pairs of unit vectors, so a positive J favours parallel spins. There are 3 couplings, out to 8.7 Å, which take in those of longer bonds. The fit misses the energies by 0.01 meV per spin, where those energies span 0.52 meV per spin.", "All of one atom's couplings add up to: Mn +0.47 meV. In such a sum each counts as positive where it favours this order. In the model, parallel spins lie 0.51 meV per spin above this order, with the structure held.", "In the model this order is stable against every small turn, so no spiral, canting or other order lies lower.", "The remaining notes are on the crystal's structure and ground state.", "The crystal's relaxation moved far from the starting structure.", "The ground state's band edges weren't searched for again with spin–orbit coupling, so its gap with that may be too wide."]}, "run_times": {"this_property": ["r²SCAN+U+rVV10 single point, 10 runs (22 atoms, spin-polarised): from 10 s to 21 s (both of those: 12 k-points) on 16 vCPUs, summing to 2.4 min.", "UppASD, classical Heisenberg Monte Carlo temperature scan with the model's ground state and spin waves (2 spins and 8 couplings per cell, supercells of some thousands of spins): 13 s on 16 vCPUs (Intel Xeon).", "Together these used 42 vCPU-minutes."]}}